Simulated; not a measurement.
{"formula": "Sr2La3Co4FeO15", "space_group": "R3m", "property": "magnetic ground state among collinear orders", "method": {"name": "r²SCAN+U (U = 2.3 eV on Co and 2.5 eV on Fe)", "program": "dft", "known_error": "On oxides and halides with a U in our tests, it told rightly whether a magnet has a net moment or is an antiferromagnet in 158 of 184, missed measured ordered moments by 0.3 μB on average, and gave an order to 10 of 11 that really have none. Its competing phases and elements may have used any of our builds. Put on one zero, their energies agreed within 0.13 meV per atom in nine of ten, but about one magnetic run in fifty ended in another state."}, "notes": ["The moments are spins alone, and a site's is that within a sphere whose radius is about 0.4 of its atom's shortest bond.", "A label such as Co1 counts that element's sites, in the structure's order.", "The polarisation is averaged over about 0.1 eV."], "caution": "Some of these results are doubtful; see the notes after them.", "structure": {"cell": {"a": 5.425, "c": 33.255}, "sites": [["Sr", "3a", 0, 0, 0], ["Sr", "3a", 0, 0, 0.1994], ["La", "3a", 0, 0, 0.3988], ["La", "3a", 0, 0, 0.6013], ["La", "3a", 0, 0, 0.7993], ["Co", "3a", 0, 0, 0.0997], ["Co", "3a", 0, 0, 0.2997], ["Co", "3a", 0, 0, 0.4997], ["Co", "3a", 0, 0, 0.6996], ["Fe", "3a", 0, 0, 0.8996], ["O", "9b", 0.1659, 0.8341, 0.5328], ["O", "9b", 0.1639, 0.8361, 0.7343], ["O", "9b", 0.1659, 0.8341, 0.3327], ["O", "9b", 0.1674, 0.8326, 0.933], ["O", "9b", 0.1705, 0.8295, 0.1321]], "relaxed_in": "r²SCAN+U (U = 2.3 eV on Co and 2.5 eV on Fe)", "starting_structure": "a calculated one from the Materials Project"}, "values": {"magnetic_order": "ferromagnetic", "kind_of_order_is_decided_in_this_method": true, "net_moment_μB_per_formula_unit": 11.0, "magnetisation_T": 0.45, "site_moments_μB": {"Co1": 1.86, "Co2": 1.71, "Co3": 1.72, "Co4": 1.88, "Fe": 3.6, "O2": -0.1, "O3": -0.07, "O5": -0.07}, "spin_polarisation_at_fermi_level_percent": 100, "whole_band_gap_of_the_insulating_spin_eV": 1.23, "list_of_orders": [{"order": "parallel spins", "energy_meV_per_magnetic_atom": 0}, {"order": "spins opposed in none of the Co3–Fe pairs at 3.83 Å, none of the Co2–Co4 pairs at 3.83 Å, all of the Co1–Co3 pairs at 3.84 Å and none of the Co2–Fe pairs at 3.84 Å", "energy_meV_per_magnetic_atom": 54}, {"order": "spins opposed in none of the Co3–Fe pairs at 3.83 Å, all of the Co2–Co4 pairs at 3.83 Å, none of the Co1–Co3 pairs at 3.84 Å and none of the Co2–Fe pairs at 3.84 Å", "energy_meV_per_magnetic_atom": 55}, {"order": "spins opposed in all of the Co3–Fe pairs at 3.83 Å, all of the Co2–Co4 pairs at 3.83 Å, all of the Co1–Co3 pairs at 3.84 Å and all of the Co2–Fe pairs at 3.84 Å (0.2 to 2.2 μB on Co)", "energy_meV_per_magnetic_atom": 283}]}, "ground_state": {"method": "r²SCAN+U", "program": "dft", "energy_above_hull_meV_per_atom": 22}, "notes_on_the_results": {"notes": ["By their coarse meshes of k-points, the list's energies can be several meV off.", "The pairs that O bridges at over 140° are Co–O–Co at 3.84 Å (177 to 180°); and Co–O–Fe at 3.84 Å (180°).", "This is the lowest state found from 51 collinear starts. The list's distances and energies, per Co or Fe atom, are from rougher runs with fewer k-points, on the structure relaxed from parallel spins. The list leaves out further states, from +58 up.", "The Co and Fe ions lie on a symmetry axis and, by a rough count from the net moment, may have their d level partly filled, and no run started from a Jahn–Teller distortion that alternates from ion to ion. So r²SCAN+U could have missed a gap that needs such a distortion, or an order of the orbitals or charges.", "The electrons with a U may settle in several states, and this is the lowest that a search found in this cell. A run that starts from free atoms' orbitals, with high parallel spins, ends instead in another metallic state. That lies 16 meV per atom above the lowest state that a search of the orbitals finds, with both on a starting guess that a learned potential had relaxed and DFT hadn't.", "It is a half-metal, with its gap in the minority spin.", "The crystal comes out as a metal with its U, which suits insulators: a U favours moments, and an order of charges or orbitals that would open a gap can be missed."]}}